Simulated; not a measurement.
{"formula": "MgZrZn10", "space_group": "Pmmm", "property": "orbital make-up of the electronic states", "method": {"name": "r²SCAN, with Löwdin's projections of the states", "program": "our DFT code", "known_error": "In our tests on 61 crystals, our DFT code and VASP agreed within 0.05 eV on a centre and 1 point on a share nine times in ten, but another choice of orbitals often changes a share by 10 to 60% of itself, and typically moves a centre by 0.1 eV, or by 0.3 for an early metal's d and 0.7 for a metal's p."}, "notes": ["Our DFT code projects the states on free atoms' orbitals, made orthogonal by Löwdin's method, and our own script averages over energy, so counts and shares are approximate.", "A shell's centre is the mean energy of the middle 80% of its filled states, over all its element's atoms, and its marks are the means around their 10% and 90% points. Its count includes its share of the bonds, so a formally empty shell has one too.", "In our tests against measurement (in arXiv:1505.05245 and arXiv:2007.11150), r²SCAN put the d states of Zn and Cd 1.6 to 3.2 eV too high.", "Energies are from the Fermi level, and states are counted down to −17 eV. A shell may have gaps between its marks, so its centre is a mean and needn't be a level. Weight in a distant band can pull a mark far out, and the centre too.", "Densities of states are of both spins, and are converged to about 5%, except beside narrow peaks and in dips. Those at the Fermi level are averaged over about 0.1 eV, so beside a steep edge they take in its tail."], "caution": "Some of these results are doubtful; see the notes after them.", "values": {"filled_shells": {"Zr 4d": {"electrons_per_atom": 3.8, "centre_eV": -1.82, "lower_mark_eV": -6.0, "upper_mark_eV": -0.3}, "Zn 3d": {"electrons_per_atom": 10.0, "centre_eV": -7.99, "lower_mark_eV": -8.7, "upper_mark_eV": -7.4}}, "states_at_the_fermi_level_per_eV_per_atom": 0.26, "mean_states_per_eV_per_atom_in_ranges_from_the_fermi_level": {"−1.5 to 0 eV": 0.32, "−0.3 to 0 eV": 0.25, "0 to 0.3 eV": 0.25, "0 to 1.5 eV": 0.3}, "shares_at_the_fermi_level_percent": {"Zr 4d": 38, "Zn 3d": 2, "the rest": 60}, "states_at_the_fermi_level_per_eV_per_atom_of_its_element": {"Zr 4d": 1.16, "Zn 3d": 0.007}}, "structure": {"cell": {"a": 4.148, "b": 5.075, "c": 8.892}, "sites": [["Mg", "1a", 0, 0, 0], ["Zr", "1g", 0, 0.5, 0.5], ["Zn", "1d", 0.5, 0, 0.5], ["Zn", "1f", 0.5, 0.5, 0], ["Zn", "2q", 0, 0, 0.3281], ["Zn", "2r", 0, 0.5, 0.1623], ["Zn", "4v", 0.5, 0.2585, 0.2607]], "relaxed_in": "r²SCAN", "starting_structure": "a calculated one from the Alexandria database"}, "ground_state": {"method": "r²SCAN", "program": "our DFT code", "energy_above_hull_meV_per_atom": 55, "magnetic_order": "none"}, "notes_on_the_results": {"notes": ["Within 1.5 eV of the Fermi level the density of states, per eV and atom and averaged over about 0.1 eV, is highest (0.45) at +1.40 eV. Within 1.5 eV of the Fermi level it is lowest (0.24) at −0.20 eV.", "The rest of the states lies in shells that aren't named, such as most elements' outer s, or in no orbital, as between the atoms. At the Fermi level it is so large that the named shells are a poor description. Most metals' empty p shells aren't projected on, so their neighbours' counts and shares take in part of that weight."]}, "run_times": {"this_property": ["Our DFT code, r²SCAN single point with density of states (12 atoms, 252 k-points, 1,664-point k-mesh for the density of states): 35 s on 16 vCPUs (AMD EPYC)."]}}